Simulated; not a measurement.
{"formula": "Na2Ca3B5O8(SO4)2(OH)2Cl", "space_group": "C2/c", "property": "point defect", "of": {"defect": "B vacancy", "site": ["B", "8f", 0.2397, 0.2694, 0.7496]}, "method": {"name": "r²SCAN supercell at one k-point, searched from several starting structures in PBEsol, corrected for its size, and set against HSE06's band edges", "program": "VASP 6.6.1, with our DFT code for the band edges and the permittivity, and pydefect 0.10.1 for the correction"}, "notes": ["Only the nearest neighbours are listed, so longer bonds may be left out.", "The remaining notes are on the crystal's structure and ground state.", "The gap in r²SCAN is typically 20 to 30% too narrow, by our tests."], "caution": "Some of these results are doubtful; see the notes after them.", "values": {"stable_charges": null, "transition_levels": null, "formation_energy_with_fermi_level_at_valence_band_top_eV": null, "formation_energy_with_fermi_level_in_mid_gap_eV": null}, "structure": {"cell": {"a": 10.088, "b": 7.825, "c": 18.704, "beta": 92.82}, "sites": [["Na", "8f", 0.157, 0.2775, 0.0764], ["Ca", "4e", 0, 0.3928, 0.25], ["Ca", "8f", 0.0879, 0.2595, 0.5975], ["H", "8f", 0.1523, 0.0551, 0.423], ["B", "4e", 0, 0.8067, 0.25], ["B", "8f", 0.1658, 0.0137, 0.8175], ["B", "8f", 0.2397, 0.2694, 0.7496], ["S", "8f", 0.1376, 0.477, 0.4223], ["Cl", "4a", 0, 0, 0], ["O", "8f", 0.0128, 0.4548, 0.3759], ["O", "8f", 0.0397, 0.1017, 0.8151], ["O", "8f", 0.1105, 0.3114, 0.7297], ["O", "8f", 0.1352, 0.345, 0.9499], ["O", "8f", 0.1383, 0.3542, 0.4809], ["O", "8f", 0.154, 0.1425, 0.2725], ["O", "8f", 0.22, 0.0338, 0.3891], ["O", "8f", 0.2291, 0.3709, 0.2096], ["O", "8f", 0.2471, 0.0446, 0.6223]], "relaxed_in": "r²SCAN", "starting_structure": "a calculated one from the Materials Project"}, "ground_state": {"method": "r²SCAN", "program": "our DFT code", "energy_above_hull_meV_per_atom": 0, "magnetic_order": "none"}, "notes_on_the_results": {"notes": ["Charges from +3 to −3 were calculated, in a supercell of 198 atoms whose images lie 10.1 Å apart. There, at one mean-value k-point, away from Γ, VASP relaxed 48 defect structures with PBEsol, and then, with r²SCAN, the best at each charge that the defect held. A relaxation stops, often at its first step in the second functional, once it is predicted to gain under 4 meV more in the first or 8 meV in the second, and that gain is counted. One that runs out of steps may have up to 50 meV left. The size correction (after Kumagai and Oba) uses a static permittivity of 6.8 to 7.9 by axis. Of two sites it is on the one that is lowest at a charge of −3, by 0.16 eV in PBEsol. Its other charges were started only there, and on another site its levels may differ.", "The band edges are HSE06's, by our DFT code, 7.5 eV apart. Aligned by the mean electrostatic potential, HSE06's valence-band top lies 0.85 eV below r²SCAN's, and its conduction-band bottom 0.30 eV above r²SCAN's, whose gap is 6.36 eV with the supercell's settings. Unless it is said below, a deep level stays put while those edges move, so its depth changes by that edge's shift.", "The defect's levels aren't settled, since at a charge of +3 and +2 a run didn't finish or didn't settle.", "The study goes on without counting those runs of the defect, so none of the numbers below is settled. That leaves no calculated state at a charge of +3, though one there may be stable. It may lie far lower, so any formation energy below may be far too high, and any charge beyond those that were calculated is a guess. As the Fermi level rises through the gap, the defect's charge goes from +2 to +1, then 0, then −1, then −2, then −3. (+2/+1) lies 1.11 eV above the valence-band top and 6.40 eV below the conduction-band bottom. (+1/0) lies 2.61 eV above the valence-band top and 4.90 eV below the conduction-band bottom. (0/−1) lies 2.95 eV above the valence-band top and 4.56 eV below the conduction-band bottom. (−1/−2) lies 3.76 eV above the valence-band top and 3.75 eV below the conduction-band bottom. (−2/−3) lies 4.23 eV above the valence-band top and 3.28 eV below the conduction-band bottom.", "At a charge of −3, one Ca atom nearby moves 1.0 Å towards the site, and then has 6 O at 2.16 to 2.64 Å, while one other Ca atom moves 0.5 Å towards the site. At a charge of −2, with one unpaired electron and 90% of the atoms' spin on two O, its 3 nearest O (at first 1.37 Å away) move by up to 0.5 Å outwards. At a charge of −1, its 3 nearest O (at first 1.37 Å away) move by up to 0.4 Å outwards and 0.2 Å inwards, and two O have formed a bond of 1.48 Å. At a charge of 0, with one unpaired electron and 93% of the atoms' spin on two O, one O atom nearby moves 1.5 Å, and then has 1 O at 1.33 Å. At a charge of +1, one O atom nearby moves 1.6 Å, into the empty site, and then has 2 O at 1.44 to 1.46 Å.", "Formation energy, not settled: 3.50 eV with the Fermi level in mid-gap (0.59 eV at the valence-band top and −7.29 eV at the conduction-band bottom), under the conditions of growth that favour the defect most, with a chemical potential, counted from the element at 0 K, of −4.94 eV for B, in equilibrium with O₂ gas at 1000 K and 1 bar, solid NaCl from the Materials Project, solid CaSO₄ from the Materials Project, solid CaB₃O₅(OH) from the Materials Project, solid CaB₃O₄(OH)₃ from the Materials Project and solid Na₂Ca(SO₄)₂ from the Materials Project. Under the conditions that favour it least, it costs 1.27 eV more. Where the energy is below zero, the defect would form until it had moved the Fermi level.", "At a charge of −2 the defect can capture a hole from the valence-band top, which frees 3.76 eV. Its luminescence isn't settled, since its levels aren't, so these numbers are only for information. The atoms then move, by 4.2 amu^½ Å in mass-weighted distance, and give 2.44 eV to phonons, so the emission peaks at 1.32 eV. Of that relaxation, 0.32 eV is the correction for the cell's size, mostly for the ions' polarisation beyond it. The motion and its forces are only those within the cell. By the forces that set off that motion, the phonons' mean energy is 43 meV, and so the Huang–Rhys factor is 57. That makes the band 0.76 eV wide at half its height in the cold, and 0.92 eV at 300 K. The two states' parabolas cross 0.18 eV up, which is the classical barrier to capture without light. Any error in HSE06's gap passes into these energies.", "At a charge of +3, +2 and +1 at least one starting structure didn't settle, or rearranged the whole cell, and is left out. It didn't settle on every site, so a lower one may have been missed. At a charge of −1 or above, the vacancy's holes can bond the anions around it in many ways. So further starting structures brought those anions together, or moved one towards the empty site. The most promising new structures, if any, were also relaxed in r²SCAN, and count where it finds them clearly lower. A still lower one isn't ruled out."], "on_the_method": {"known_error": "This sort of defect wasn't checked systematically, but donors' levels deeper than 0.1 eV were 0.4 eV from measured ones on average, and anion vacancies' 0.6 eV; formation energies were 0.5 eV off for Schottky and Frenkel pairs, nearly all in halides, and a like calculation of neutral oxygen vacancies was 0.8 eV off."}}, "run_times": {"this_property": ["Our DFT code, r²SCAN single point (66 atoms, 16 k-points): 10 s on 16 vCPUs (AMD EPYC).", "Our DFT code, HSE06 single point with band energies (66 atoms, 9 k-points, bands at 1 k-point): 3.3 min on 16 vCPUs (AMD EPYC).", "Our DFT code, r²SCAN single point with band energies (66 atoms, 30 k-points, bands at 4 k-points): 13 s on 16 vCPUs (AMD EPYC).", "Our DFT code, r²SCAN DFPT Γ-point phonons, permittivity and Born charges with their ground state (66 atoms, 16 k-points, further k-points of its own for the field's response): 4.1 min on 16 vCPUs (AMD EPYC).", "pydefect, finite-size charge corrections, 45 runs: 2 to 5 s each on 4 vCPUs, summing to 2.3 min.", "Its runs, timed or not, include those on the perfect crystal, and any on an element, but not those behind its hull of competing phases."]}}